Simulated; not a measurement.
{"formula": "Sc5TiAg4", "space_group": "P4/mmm", "property": "magnetic ground state among collinear orders", "method": {"name": "r²SCAN", "program": "dft", "known_error": "On metals with no moment on V to Ni or in an f shell in our tests, it told rightly whether a magnet has a net moment or is an antiferromagnet in 4 of 7, gave moments to 7 of 18 that have no magnetic order, and made weak magnets' moments several times too large. Its competing phases and elements may have used any of our builds. Put on one zero, their energies agreed within 0.13 meV per atom in nine of ten, but about one magnetic run in fifty ended in another state."}, "notes": ["The moments are spins alone, and a site's is that within a sphere whose radius is about 0.4 of its atom's shortest bond.", "r²SCAN can give a metal moments that are too large, or that the real one lacks, and can choose the wrong order."], "caution": "Some of these results are doubtful; see the notes after them.", "structure": {"cell": {"a": 3.356, "c": 17.932}, "sites": [["Sc", "1a", 0, 0, 0], ["Sc", "2g", 0, 0, 0.1952], ["Sc", "2g", 0, 0, 0.3935], ["Ti", "1d", 0.5, 0.5, 0.5], ["Ag", "2h", 0.5, 0.5, 0.0971], ["Ag", "2h", 0.5, 0.5, 0.2944]], "relaxed_in": "r²SCAN", "starting_structure": "a calculated one from the Alexandria database"}, "values": {"magnetic_order": "antiferromagnetic", "kind_of_order_is_decided_in_this_method": true, "net_moment_μB_per_formula_unit": 0.0, "site_moments_μB": {"Ti": [1.31, -1.31]}, "list_of_orders": [{"order": "spins opposed in all of the Ti–Ti pairs at 3.34 Å and none at 18.05 Å", "energy_meV_per_magnetic_atom": -189}, {"order": "the ground state's order (spins opposed in all of the Ti–Ti pairs at 3.34 Å and all at 18.05 Å)", "energy_meV_per_magnetic_atom": -189}, {"order": "spins opposed in half of the Ti–Ti pairs at 3.34 Å and all at 18.05 Å (1.0 μB on Ti)", "energy_meV_per_magnetic_atom": -70}, {"order": "no moments", "energy_meV_per_magnetic_atom": 0}]}, "ground_state": {"method": "r²SCAN", "program": "dft", "energy_above_hull_meV_per_atom": 32}, "notes_on_the_results": {"notes": ["By their coarse meshes of k-points, the list's energies can be several meV off.", "Spins are opposed in all of the Ti–Ti pairs at 3.36 Å and in none at 4.75 Å. The spins form alternating (111) layers, 2.4 Å apart.", "This is the lowest state found from 13 collinear starts. The list's distances and energies, per Ti, are from rougher runs with fewer k-points, on the structure relaxed from parallel spins. With the two compared states relaxed and with the full k-points, this state lies 183 meV per Ti below the state without moments. The order that is lowest in the list has no final run to set against this one, so the pattern of the opposed spins is in doubt."]}}